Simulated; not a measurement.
{"formula": "Cr5Si3", "space_group": "I4/mcm", "property": "dilute substitutional solute", "of": {"solute": "La"}, "method": {"name": "r²SCAN supercell, relaxed in a fixed cell and corrected for its strain", "program": "dft", "known_error": "In pure non-magnetic metals, plain r²SCAN missed 22 measured heats of solution by 0.13 eV on average and up to 0.5, 32 changes of volume by 0.6 Å³ and up to 3.8, with transition metals' the worst, and 18 bindings with a vacancy by 0.07 eV and up to 0.2, and all three heats at saturation were 0.3 to 0.7 eV too high; no compound was checked; no magnet was checked in this functional."}, "notes": ["One atom of La took the place of one of Cr or Si in an antiferromagnetic supercell of 64 atoms that repeats every 9.3 Å, and the atoms were relaxed in the fixed cell. Each of five unlike sites was calculated.", "An element's sites are numbered in the order in which the structure lists them.", "The remaining notes are on the crystal's structure and ground state.", "A real form can lie above another if it is made at high pressure or temperature. DFT can also misrank two forms, as r²SCAN puts rutile above anatase, and hcp Co above bcc.", "r²SCAN puts the magnetic metals Cr, Fe and Co too low in energy beside many of their compounds, so one that has been made can seem unstable, most of all where that element is among its competing phases.", "r²SCAN can give a metal moments that are too large, or that the real one lacks, and can choose the wrong order."], "caution": "The crystal's structure or ground state is in some doubt; see the notes after the results.", "values": {"heat_of_solution_from_its_element_eV": null, "heat_of_solution_at_saturation_eV": null, "change_of_volume_Å3_per_solute_atom": null}, "structure": {"cell": {"a": 9.172, "c": 4.637}, "sites": [["Cr", "4b", 0, 0.5, 0.25], ["Cr", "16k", 0.078, 0.2262, 0], ["Si", "4a", 0, 0, 0.25], ["Si", "8h", 0.1647, 0.6647, 0]], "relaxed_in": "r²SCAN", "starting_structure": "a measured one from the Crystallography Open Database"}, "ground_state": {"method": "r²SCAN", "program": "dft", "energy_above_hull_meV_per_atom": 26, "magnetic_order": "antiferromagnetic"}, "notes_on_the_results": {"notes": ["With the La on Cr2, a check fails. It changes the moments of atoms over 5.2 Å away by up to 1.6 μB, so the supercell has left the crystal's magnetic state. With the La on Cr2, a check fails. It changes the moments of atoms over 5.1 Å away by up to 1.0 μB, so the supercell has left the crystal's magnetic state. So the numbers below are only as calculated, and none counts as a value.", "Its heat of solution on Cr2 is 3.85 eV, counted from double hcp La (space group P6_3/mmc). That is for the growth of the host that favours the solute most, with a chemical potential, counted from the element at 0 K, of −0.10 eV for Cr, in equilibrium with solid Cr₃Si from the Materials Project and solid CrSi₂ from the Materials Project. The heat would be 3.91 eV on Cr2, 4.86 eV on Cr1, 4.86 eV on Si2 and 6.05 eV on Si1, in the growth that favours each. At saturation the heat on Cr2 is 5.61 eV, with chemical potentials, counted from the elements at 0 K, of −1.75 eV for La and −0.10 eV for Cr, in equilibrium with solid Cr₃Si from the Materials Project, solid CrSi₂ from the Materials Project and solid LaCr₂Si₂ (structure by analogy). That heat depends on how stable solid LaCr₂Si₂ really is, for which only a predicted structure was used. The higher the heat at saturation, the less dissolves.", "With the La on Cr2, relaxing moves the nearest atoms: 6 Si by 0.08 to 0.37 Å outwards; 3 Cr by 0.02 to 0.17 Å outwards. The La ends 0.35 Å off the site, and as nearest neighbours has 5 Cr at 2.37 to 2.90 Å and 6 Si at 2.62 to 2.84 Å. By the cell's stress and the host's bulk modulus, each atom of La would swell the crystal by 27.2 Å³, or 223% of a mean atom's volume. For the fixed cell's strain, 0.28 eV has been taken off its energy there. For a large misfit, larger cells changed the heats by up to 0.2 eV in our three tests, and may change them by more. The La itself has next to no moment. The cell has a net moment of 4.05 μB.", "With the La on Cr1, a check fails. It changes the moments of atoms over 5.1 Å away by up to 0.8 μB, so the supercell has left the crystal's magnetic state. With the La on Si2, a check fails. It changes the moments of atoms over 5.1 Å away by up to 0.5 μB, so the supercell has left the crystal's magnetic state. With the La on Si1, a check fails. It changes the moments of atoms over 5.1 Å away by up to 2.7 μB, so the supercell has left the crystal's magnetic state. That bears only on a much dearer site's figure.", "No site between the atoms was calculated. Each cell was relaxed again after the La had been pushed 0.3 Å off its place, so that no symmetry could hold it. That lowered the cell's energy by 0.84 eV for the lone La on Si1, and the results above are for that form. That relaxation also gained 0.09 eV for the lone La on Cr2, but a later run or check failed there, so the results above leave that out. A lower form may still have been missed. Zero-point motion and the entropy of vibrations are left out.", "The remaining notes are on the crystal's structure and ground state.", "The crystal lies 26 meV per atom above another structure of this formula, one built by analogy with a form of Mn₅Si₃, in space group P6_3/mcm.", "In its magnetic order, a distortion strains the crystal by up to 0.6% and shifts atoms by up to 0.04 Å, which is averaged out in the structure that is given."]}, "run_times": {"this_property": ["Choice of a supercell: 3 s on 16 vCPUs (AMD EPYC).", "r²SCAN single point (16 atoms, 960 k-points, spin-polarised): 3.1 min on 16 vCPUs (AMD EPYC).", "r²SCAN single point, 9 runs (spin-polarised): from 99 s (16 atoms, 960 k-points) to 18 min (64 atoms, 240 k-points) on 16 vCPUs (AMD EPYC), summing to 90 min.", "r²SCAN single point (64 atoms, 240 k-points, spin-polarised): 12 min on 32 vCPUs (AMD EPYC).", "r²SCAN relaxation in a fixed cell, 17 runs (64 atoms, 3×3×3 k-mesh, spin-polarised): from 2.0 min (5 steps) to 17 min (26 steps) on 16 vCPUs (AMD EPYC), summing to 2.0 h.", "Together these used 63 vCPU-hours.", "Its runs, timed or not, include those on the perfect crystal, but not any shared ones behind its elements' energies and its competing phases."]}}